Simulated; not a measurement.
{"series": "On fluorinated monoclinic ZrO₂(-111), with 18.0 F per nm², TiCl₄ hands one Cl after another to one Zr atom", "what_changes": "the number that the atom has already", "about": "These values are gathered from the members' own records, and the series may have further members that aren't given here. A pair of members is compared in the methods that have both. The methods disagree on it if two put it in opposite orders, each by more than any stated margin, and it's otherwise too close to tell if one is within that margin. Signs are counted likewise. A percentage is null where the mean size is within the margin. Agreement between methods doesn't show that they're right.", "quantities": [{"quantity": "the adsorption energy, in eV", "methods_and_checks": ["A model of a step in thermal atomic layer etching. Materials and reagents are varied systematically, so this pair needn't be a known or workable etch. A star marks what is bound to the surface. Each gas is the one written molecule, though some would condense or form dimers, as those of Al and Ga do strongly. Plane-wave PAW DFT on slabs in the DFT code, with no zero-point terms. A learned potential proposed the structures, r²SCAN+rVV10 converged them, and any other method is a single point on those. This sort missed our check against the temperatures at which chlorosilanes begin to exchange Cl for F on fluoride powders, which tests only an order. Over 14 cases, the path's highest point over the free reagent in r²SCAN+rVV10 put 16 of 22 like pairs (73%) in the measured order, where the mark was 75% and chance gives 50%. No other reagent or sort of surface was tested. Si(CH₃)₄, which doesn't react, lay above SiCl₄ on 5 of the 5 fluorides that have both values, where the mark was 5 of 6. No single step's measured barrier was found. RPBE has no dispersion term, so can put a state that dispersion binds, as it does a large adsorbed molecule, far too high. The methods' agreement is therefore also counted without it. A search with twice the effort and another seed led DFT to a highest saddle or a product over 0.1 eV lower in 8 of 28 repeated cases (by up to 1.19 eV), and to another sort of outcome in 3. On bare oxides alone, it found a lower one in 4 of 7. "], "members": [{"member": "0", "note": "F* + TiCl₄ → Cl* + TiFCl₃. The gas is bound as an adduct, by its Ti to the surface's F. It's on the prepared surface, which can rebuild to a lower form. Its own record lists a doubt.", "r²SCAN+rVV10": -1.0, "HSE06-D3(BJ)": -1.13, "rev-vdW-DF2": -0.51, "RPBE": 1.52, "ωB97M-V": -1.12}, {"member": "1", "note": "No reliable value was found."}, {"member": "2", "note": "F* + TiCl₄ → Cl* + TiFCl₃. The gas is bound as an adduct, by its Ti to the surface's F. A ligand has all but passed to the surface. Once the gas had left, the ligand moved to another atom. The forms with several ligands are from one search alone. Its starting surface may be metastable. Its own record lists a doubt.", "r²SCAN+rVV10": -1.13, "HSE06-D3(BJ)": -1.33, "rev-vdW-DF2": -0.77, "RPBE": 0.71, "ωB97M-V": -1.21}], "agreement": {"margin": 0.03, "all methods but RPBE": {"on_each_member's_sign": {"agree": 2, "disagree": 0}, "on_each_pair's_order": {"agree": 1, "disagree": 0}}, "all methods": {"on_each_member's_sign": {"agree": 0, "disagree": 2}, "on_each_pair's_order": {"agree": 1, "disagree": 0}}, "HSE06-D3(BJ) against r²SCAN+rVV10": {"on_each_member's_sign": {"agree": 2, "disagree": 0}, "on_each_pair's_order": {"agree": 1, "disagree": 0}, "mean_difference": -0.165, "mean_absolute_difference_as_percent_of_the_mean_size": 15.5, "mean_absolute_difference_in_changes_between_members_as_percent_of_their_mean_size": 53.8}, "rev-vdW-DF2 against r²SCAN+rVV10": {"on_each_member's_sign": {"agree": 2, "disagree": 0}, "on_each_pair's_order": {"agree": 1, "disagree": 0}, "mean_difference": 0.425, "mean_absolute_difference_as_percent_of_the_mean_size": 39.9, "mean_absolute_difference_in_changes_between_members_as_percent_of_their_mean_size": 100.0}, "ωB97M-V against r²SCAN+rVV10": {"on_each_member's_sign": {"agree": 2, "disagree": 0}, "on_each_pair's_order": {"agree": 1, "disagree": 0}, "mean_difference": -0.1, "mean_absolute_difference_as_percent_of_the_mean_size": 9.4, "mean_absolute_difference_in_changes_between_members_as_percent_of_their_mean_size": 30.8}, "RPBE against r²SCAN+rVV10": {"on_each_member's_sign": {"agree": 0, "disagree": 2}, "on_each_pair's_order": {"agree": 1, "disagree": 0}, "mean_difference": 2.18, "mean_absolute_difference_as_percent_of_the_mean_size": 204.7, "mean_absolute_difference_in_changes_between_members_as_percent_of_their_mean_size": 523.1}}}, {"quantity": "the reaction energy, in eV", "methods_and_checks": ["A model of a step in thermal atomic layer etching. Materials and reagents are varied systematically, so this pair needn't be a known or workable etch. A star marks what is bound to the surface. Each gas is the one written molecule, though some would condense or form dimers, as those of Al and Ga do strongly. Plane-wave PAW DFT on slabs in the DFT code, with no zero-point terms. A learned potential proposed the structures, r²SCAN+rVV10 converged them, and any other method is a single point on those. This sort missed our check against the temperatures at which chlorosilanes begin to exchange Cl for F on fluoride powders, which tests only an order. Over 14 cases, the path's highest point over the free reagent in r²SCAN+rVV10 put 16 of 22 like pairs (73%) in the measured order, where the mark was 75% and chance gives 50%. No other reagent or sort of surface was tested. Si(CH₃)₄, which doesn't react, lay above SiCl₄ on 5 of the 5 fluorides that have both values, where the mark was 5 of 6. No single step's measured barrier was found. RPBE has no dispersion term, so can put a state that dispersion binds, as it does a large adsorbed molecule, far too high. The methods' agreement is therefore also counted without it. A search with twice the effort and another seed led DFT to a highest saddle or a product over 0.1 eV lower in 8 of 28 repeated cases (by up to 1.19 eV), and to another sort of outcome in 3. On bare oxides alone, it found a lower one in 4 of 7. "], "members": [{"member": "0", "note": "F* + TiCl₄ → Cl* + TiFCl₃. It's on the prepared surface, which can rebuild to a lower form. The surface after is in the lowest form that was found with the ligand on that atom, and not the path's own. Its own record lists a doubt.", "r²SCAN+rVV10": 0.19, "rev-vdW-DF2": 0.19, "RPBE": 0.3, "HSE06-D3(BJ)": 0.13, "ωB97M-V": 0.16}, {"member": "1", "note": "F* + TiCl₄ → Cl* + TiFCl₃. Once the gas had left, the ligand moved to another atom. A first search with the ligand held on the reacting atom put it 0.3 eV higher in r²SCAN+rVV10. Its own record lists a doubt.", "r²SCAN+rVV10": 0.1, "HSE06-D3(BJ)": -0.03, "rev-vdW-DF2": 0.09, "RPBE": 0.18, "ωB97M-V": 0.06}, {"member": "2", "note": "No reliable value was found."}], "agreement": {"margin": 0.03, "all methods but RPBE": {"on_each_member's_sign": {"agree": 1, "disagree": 0, "too_close_to_tell": 1}, "on_each_pair's_order": {"agree": 1, "disagree": 0}}, "all methods": {"on_each_member's_sign": {"agree": 1, "disagree": 0, "too_close_to_tell": 1}, "on_each_pair's_order": {"agree": 1, "disagree": 0}}, "rev-vdW-DF2 against r²SCAN+rVV10": {"on_each_member's_sign": {"agree": 2, "disagree": 0}, "on_each_pair's_order": {"agree": 1, "disagree": 0}, "mean_difference": -0.005, "mean_absolute_difference_as_percent_of_the_mean_size": 3.4, "mean_absolute_difference_in_changes_between_members_as_percent_of_their_mean_size": 11.1}, "HSE06-D3(BJ) against r²SCAN+rVV10": {"on_each_member's_sign": {"agree": 1, "disagree": 0, "too_close_to_tell": 1}, "on_each_pair's_order": {"agree": 1, "disagree": 0}, "mean_difference": -0.095, "mean_absolute_difference_as_percent_of_the_mean_size": 65.5, "mean_absolute_difference_in_changes_between_members_as_percent_of_their_mean_size": 77.8}, "ωB97M-V against r²SCAN+rVV10": {"on_each_member's_sign": {"agree": 2, "disagree": 0}, "on_each_pair's_order": {"agree": 1, "disagree": 0}, "mean_difference": -0.035, "mean_absolute_difference_as_percent_of_the_mean_size": 24.1, "mean_absolute_difference_in_changes_between_members_as_percent_of_their_mean_size": 11.1}, "RPBE against r²SCAN+rVV10": {"on_each_member's_sign": {"agree": 2, "disagree": 0}, "on_each_pair's_order": {"agree": 1, "disagree": 0}, "mean_difference": 0.095, "mean_absolute_difference_as_percent_of_the_mean_size": 65.5, "mean_absolute_difference_in_changes_between_members_as_percent_of_their_mean_size": 33.3}}}]}